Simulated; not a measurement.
{"formula": "CaRhB", "space_group": "P4/nmm", "property": "electric field gradients and quadrupole couplings", "method": {"name": "r²SCAN+rVV10", "program": "dft", "known_error": "In our tests on 74 crystals, 83 quadrupole couplings of various elements lay typically 10% from the measured ones, and within 25% four times in five, though small ones can be far off."}, "notes": ["The gradients are for atoms at rest. Vzz is the tensor's principal value of largest size. A coupling is the size of eQVzz/h, for the isotope's tabulated quadrupole moment Q (Stone, IAEA, INDC(NDS)-0833, 2021)."], "caution": "Some of these results are doubtful; see the notes after them.", "structure": {"origin_choice": 2, "cell": {"a": 3.829, "c": 7.95}, "sites": [["Ca", "2c", 0.25, 0.25, 0.2977], ["Rh", "2a", 0.75, 0.25, 0], ["B", "2c", 0.25, 0.25, 0.8868]], "relaxed_in": "r²SCAN+rVV10", "starting_structure": "a guess, made by putting other elements into a structure that a learned potential had relaxed, and scaling its cell"}, "values": {"sites": {"Ca": {"Vzz_1e21_V_per_m2": -2.44, "asymmetry": 0.0, "isotope": "43Ca", "quadrupole_coupling_size_MHz": 2.4, "highest_NQR_line_MHz": 0.515}, "Rh": {"Vzz_1e21_V_per_m2": 11.7, "asymmetry": 0.0}, "B": {"Vzz_1e21_V_per_m2": 0.76, "asymmetry": 0.0, "Vzz_axis": "along c", "isotope": "11B", "quadrupole_coupling_size_MHz": 0.747, "highest_NQR_line_MHz": 0.373}}}, "ground_state": {"method": "r²SCAN+rVV10", "program": "dft", "energy_above_hull_meV_per_atom": 51, "magnetic_order": "none"}, "notes_on_the_results": {"notes": ["By Löwdin's projections, B's p orbital along the axis of Vzz holds 0.86 electrons, and the two across it 0.86 each on average. These counts move charge from anions to cations, so they compare only between sites with like neighbours, and to about 0.03 electron. In our tests an imbalance of under 0.2 electron followed the gradient poorly.", "At Ca and Rh, a coarser mesh of k-points may change the gradient by up to a quarter, or by 0.04 × 10²¹ V/m² where it is small.", "The remaining notes are on the crystal's structure and ground state.", "The ground state's bands, in r²SCAN+rVV10, touch or overlap only slightly, and that functional can close a real gap."]}, "run_times": {"this_property": ["r²SCAN+rVV10 single point with electric field gradients (6 atoms, 3,388 k-points): 10 s on 16 vCPUs (AMD EPYC).", "r²SCAN+rVV10 single point with electric field gradients (6 atoms, 1,568 k-points): 14 s on 4 vCPUs (AMD EPYC).", "r²SCAN+rVV10 single point (6 atoms, 810 k-points): 11 s on 4 vCPUs (AMD EPYC).", "Together these used 4.3 vCPU-minutes."]}}